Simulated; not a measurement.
{"property": "hyperfine couplings of a paramagnetic defect, as ESR and ENDOR would see them", "host": "zircon, ZrSiO₄", "formula": "ZrSiO4", "defect": "La on a site of Zr next to N on a site of O", "symbol": "La_Zr–N_O", "charge": 0, "spin_S": "1", "method": "Every coupling is calculated by DFT, and not measured, in the plane-wave PAW program VASP 6.6.1 (a patched build), with the tensors as in Szász, Hornos, Marsman and Gali (Phys. Rev. B 88, 075202). Each is under its method's name: the screened hybrid HSE06; DD-PBE0, an unscreened hybrid with a share of 1/ε∞ = 0.257 of exact exchange (with ε∞ from r²SCAN in our DFT code); the meta-GGA r²SCAN; or the GGA PBEsol. With less exact exchange a trapped carrier tends to spread further. The cell has 180 sites, on r²SCAN's lattice from our DFT code, with the Γ point alone, a cutoff of 400 eV and the PAW files La_GW, N, O, Si_GW and Zr_sv_GW. The starting structure and the spin came from an earlier search over sites, shapes and spins, in r²SCAN and HSE06 in our DFT code. HSE06 relaxed it at that spin, aiming at forces under 0.05 eV/Å. Each method was then made self-consistent at that one structure and spin, from HSE06's orbitals. The contact term includes VASP's perturbative term for the core's polarisation at N and O, which VASP finds with a GGA's potential in every method. It leaves out the frozen core's polarisation at La, Si and Zr. No quadrupole coupling is given for La, as the field gradient there depends too much on the PAW file or on spin–orbit coupling. The calculation is scalar-relativistic, with no spin–orbit coupling, and so has no g shift and no orbital term. It has no vibrations either. Nuclear spins, moments and abundances are from EasySpin's table, after Stone (IAEA INDC(NDS)-0658 and 0650).", "lab_check": "For nuclei other than transition-metal guests' own, the method passed its check against 73 measured couplings of 45 centres: HSE06's median error in a coupling's size was 7%, with 65 within 30%. DD-PBE0's was 7%, r²SCAN's 10% and PBEsol's 19%. HSE06's median error in 16 measured quadrupole couplings' sizes was 8%, and 58 of 71 centres had the point group of their source's model. Signs weren't checked, and many of the measured values were read from abstracts or from others' tables. Another 8 measured centres have no finished calculation.", "known_error": "In tests in HSE06 on a few centres, the largest coupling of the atom with the most spin changed by up to 7% in a cell twice as large (5 centres, in SiC, AlN, Si₃N₄ and HfO₂), by up to 3% with a higher cutoff and finer grids (9 centres), and by under 1% when relaxed further (10). In the first two of those tests, weaker couplings changed by up to 11% and 6%. All of those were at the Γ point. For five more centres in smaller cells of InGaZnO₄, In₂O₃ and ZnO, three of them at a mean-value point, the higher cutoff and finer grids changed none by over 4%. In narrower gaps the spin reaches further, and the errors are larger: for Se⁺ in Si, in PBEsol, 512 sites on a mesh changed the nearest Si's coupling by about 20%, and a weaker one by over a factor of two. Each PAW file was tested on a few small radicals or free ions, against all-electron X2C in PySCF in the same functional, with the coupling's operator by our own code. Each isotope below has VASP's error in a for the worst test with s-like spin, and for the worst with pure p or d spin, whose a comes from polarisation alone, where there was such a test. Those errors are percentages of the all-electron HSE06 value, and a positive one lies on the side away from zero. With p or d spin, much of r²SCAN's and PBEsol's difference from HSE06 in a is this error in the core's treatment, so b and the atoms' spins compare the functionals more fairly. The field gradients weren't tested in that way. Quadrupole couplings of B, Zn, Ga, Ge and In may be somewhat off. Searching 61 defects again, with three times the random moves, found a lower state at 7 of their 183 stable charges (4%).", "definitions": "Couplings are for H = S·A·I, with the state's whole spin S, and include the sign of the isotope's magnetic moment. The isotropic part a is the contact term. The axial part b is half of the dipolar principal value of largest size, so an axial tensor has a + 2b along its axis and a − b across it. At g = 2, 28.0 MHz splits a line by 1 mT. Vzz is the electric field gradient's principal value of largest size, and η is |Vxx − Vyy|/|Vzz|. In the methods other than HSE06, b and Vzz are from the principal values whose axes lie nearest to HSE06's. An atom's spin is the net spin, in electrons, of all the space that is nearer to it than to any other atom, so a vacancy's is shared among its neighbours. The parts by angular momentum are those within its PAW sphere, which misses much of a diffuse orbital and can take in some of a neighbour's. Places are in Å from the defect's middle. They and the axes are in the Cartesian frame of the primitive cell below. A small v is a vacancy.", "notes": ["Another state, with S = 0, was relaxed too, and in HSE06 lies 0.04 eV above this one, which is too close to tell which is the ground state.", "A small a of Zr is rough, and wasn't used in finding the point group. The couplings were calculated with VASP's fine grid doubled. "], "structure_in_HSE06": {"in_words": "One La lies on an 8-fold site of Zr, with 7 O at 2.30 to 2.47 Å and 1 N at 2.67 Å. One N lies 0.34 Å from a 3-fold site of O, with 1 Si at 1.79 Å, 1 Zr at 2.29 Å and 1 La at 2.67 Å. Those two atoms are 2.67 Å apart.", "atoms_as_element_x_y_z_spin": ["La -0.69 0.00 -1.14 0.02", "N 0.69 0.00 1.14 1.69", "Si -0.85 0.00 2.06 0.00", "Zr 2.84 0.00 0.36 -0.02", "O -2.96 0.01 -1.48 0.01", "O -0.64 -2.27 -0.70 0.01", "O -0.63 2.27 -0.70 0.01", "O 1.64 -0.01 -1.44 0.01", "O -0.67 -1.29 -3.19 0.00", "O -0.67 1.29 -3.19 0.00", "O -1.98 0.00 0.96 0.03", "O 2.65 -1.21 2.31 0.06", "O 2.66 1.21 2.31 0.06", "O -0.73 1.24 3.06 0.03", "O -0.73 -1.24 3.06 0.03", "Si 2.64 0.00 3.40 0.00"]}, "spin_on_all_atoms_by_element": {"HSE06": {"La": 0.02, "N": 1.7, "O": 0.3, "Si": 0.0, "Zr": -0.02}, "DD-PBE0": {"La": 0.02, "N": 1.7, "O": 0.3, "Si": 0.0, "Zr": -0.02}, "r²SCAN": {"La": 0.02, "N": 1.63, "O": 0.37, "Si": -0.01, "Zr": -0.02}, "PBEsol": {"La": 0.03, "N": 1.51, "O": 0.48, "Si": 0.0, "Zr": -0.02}}, "isotopes": {"¹³⁹La": {"I": "7/2", "γ/2π_MHz/T": 6.061, "Q_barn": 0.2, "natural_abundance_percent": 99.91, "tests_on_radicals": {"with pure d spin": "none", "with s-like spin": {"all_electron_a_in_HSE06_MHz": 2920, "VASP's_error_percent": {"HSE06": -8, "r²SCAN": -11, "PBEsol": -17}}, "VASP's_error_in_b_in_HSE06_percent": -2}}, "¹⁴N": {"I": "1", "γ/2π_MHz/T": 3.078, "Q_barn": 0.02044, "natural_abundance_percent": 99.632, "tests_on_radicals": {"with s-like spin": {"all_electron_a_in_HSE06_MHz": 127, "VASP's_error_percent": {"HSE06": 2, "r²SCAN": 13, "PBEsol": 5}}, "with pure p spin": {"all_electron_a_in_HSE06_MHz": 26.2, "VASP's_error_percent": {"HSE06": 6, "r²SCAN": 67, "PBEsol": 22}}, "VASP's_error_in_b_in_HSE06_percent": 3}}, "²⁹Si": {"I": "1/2", "γ/2π_MHz/T": -8.465, "natural_abundance_percent": 4.6832, "tests_on_radicals": {"with s-like spin": {"all_electron_a_in_HSE06_MHz": -416, "VASP's_error_percent": {"HSE06": 1, "r²SCAN": -5, "PBEsol": 2}}, "with pure p spin": {"all_electron_a_in_HSE06_MHz": -145, "VASP's_error_percent": {"HSE06": 3, "r²SCAN": -15, "PBEsol": 8}}, "VASP's_error_in_b_in_HSE06_percent": -1}}, "¹⁷O": {"I": "5/2", "γ/2π_MHz/T": -5.774, "Q_barn": -0.0256, "natural_abundance_percent": 0.038, "tests_on_radicals": {"with s-like spin": {"all_electron_a_in_HSE06_MHz": -275, "VASP's_error_percent": {"HSE06": 3, "r²SCAN": 15, "PBEsol": 6}}, "with pure p spin": {"all_electron_a_in_HSE06_MHz": -58.8, "VASP's_error_percent": {"HSE06": 5, "r²SCAN": 69, "PBEsol": 19}}, "VASP's_error_in_b_in_HSE06_percent": 2}}, "⁹¹Zr": {"I": "5/2", "γ/2π_MHz/T": -3.975, "Q_barn": -0.176, "natural_abundance_percent": 11.22, "tests_on_radicals": {"with pure d spin": {"all_electron_a_in_HSE06_MHz": 241, "VASP's_error_percent": {"HSE06": 16, "r²SCAN": 58}}, "with s-like spin": {"all_electron_a_in_HSE06_MHz": -255, "VASP's_error_percent": {"HSE06": -12, "r²SCAN": -9, "PBEsol": -10}}, "VASP's_error_in_b_in_HSE06_percent": 0}}}, "about_the_shells": "No symmetry was imposed on the runs. The approximate point group has those of the crystal's operations that keep the nearby atoms within 0.07 Å (0.2 Å in a flexible network, if its bonds match), and the main spins and their couplings within 15%, in HSE06 or on a mesh if one was run. Spins and tensors are averaged over it, since the supercell and its k-point often have less symmetry than the defect. Where they split like nuclei by more than that, the group found is too low. A shell is the nuclei of one element that lie about as far from the defect's middle and whose principal values match within about 5% of the largest, by symmetry or by chance. Its values are their mean, and its place, neighbours and axis are those of one of them. Only the defect's own atoms, those with the most spin and the most strongly coupled are given, and none that lies nearly as close to the defect's image in the next cell. The values are for one frozen structure, whose spin can be gathered on fewer atoms than ESR finds. A real centre that hops or tunnels between like distortions shows their average, and one on another of the host's sites may differ.", "approximate_point_group": "Cs", "shells": [{"nucleus": "¹³⁹La", "count": 1, "role": "the defect's own", "place_Å": "-0.69 0.00 -1.14", "from_the_nearest_atom_with_the_most_spin_Å": 2.67, "neighbours": "7 O at 2.30 to 2.47 Å and 1 N at 2.67 Å", "spin_on_each_atom": {"HSE06": 0.024, "DD-PBE0": 0.024, "r²SCAN": 0.024, "PBEsol": 0.028}, "spin_in_its_sphere_in_HSE06": {"s": 0.002, "p": 0.014, "d": 0.003, "f": 0.002}, "isotropic_a_MHz": {"HSE06": 15.2, "DD-PBE0": 15.6, "r²SCAN": 20.9, "PBEsol": 2.28}, "axial_b_MHz": {"HSE06": 18.0, "DD-PBE0": 17.9, "r²SCAN": 19.5, "PBEsol": 20.5}, "principal_values_in_HSE06_MHz": [51.1, -2.84, -2.7], "axis_of_b_in_HSE06": "0.62 0.00 0.79"}, {"nucleus": "¹⁴N", "count": 1, "role": "the defect's own and the one with the most spin in HSE06", "place_Å": "0.69 0.00 1.14", "neighbours": "1 Si at 1.79 Å, 1 Zr at 2.29 Å and 1 La at 2.67 Å", "spin_on_each_atom": {"HSE06": 1.695, "DD-PBE0": 1.7, "r²SCAN": 1.634, "PBEsol": 1.508}, "spin_in_its_sphere_in_HSE06": {"s": 0.037, "p": 1.108}, "isotropic_a_MHz": {"HSE06": 21.0, "DD-PBE0": 21.1, "r²SCAN": 45.3, "PBEsol": 17.6}, "core's_part_of_a_in_HSE06_MHz": -41.4, "axial_b_MHz": {"HSE06": -20.9, "DD-PBE0": -21.0, "r²SCAN": -20.3, "PBEsol": -18.2}, "principal_values_in_HSE06_MHz": [42.9, 40.9, -20.7], "axis_of_b_in_HSE06": "0.86 0.00 -0.52", "quadrupole_coupling_eQVzz/h_MHz": {"HSE06": -5.26, "DD-PBE0": -5.29, "r²SCAN": -4.98, "PBEsol": -4.45}, "η_in_HSE06": 0.03}, {"nucleus": "²⁹Si", "count": 1, "place_Å": "-0.85 0.00 2.06", "from_the_nearest_atom_with_the_most_spin_Å": 1.79, "neighbours": "3 O at 1.58 to 1.60 Å and 1 N at 1.79 Å", "spin_on_each_atom": {"HSE06": 0.001, "DD-PBE0": 0.002, "r²SCAN": -0.005, "PBEsol": 0.003}, "spin_in_its_sphere_in_HSE06": {"s": -0.006, "p": -0.015, "d": 0.005}, "isotropic_a_MHz": {"HSE06": 24.5, "DD-PBE0": 24.5, "r²SCAN": 26.7, "PBEsol": 22.9}, "axial_b_MHz": {"HSE06": -0.35, "DD-PBE0": -0.35, "r²SCAN": -0.14, "PBEsol": -0.34}, "principal_values_in_HSE06_MHz": [24.9, 24.8, 23.8], "axis_of_b_in_HSE06": "0.84 0.00 -0.55"}, {"nucleus": "¹⁷O", "count": 2, "place_Å": "2.66 1.21 2.31", "from_the_nearest_atom_with_the_most_spin_Å": 2.59, "neighbours": "1 Si at 1.63 Å and 2 Zr at 2.15 to 2.30 Å", "spin_on_each_atom": {"HSE06": 0.065, "DD-PBE0": 0.064, "r²SCAN": 0.075, "PBEsol": 0.09}, "spin_in_its_sphere_in_HSE06": {"s": 0.003, "p": 0.058}, "isotropic_a_MHz": {"HSE06": -8.69, "DD-PBE0": -8.67, "r²SCAN": -10.4, "PBEsol": -7.27}, "core's_part_of_a_in_HSE06_MHz": 4.76, "axial_b_MHz": {"HSE06": -6.04, "DD-PBE0": -5.96, "r²SCAN": -6.85, "PBEsol": -7.59}, "principal_values_in_HSE06_MHz": [-20.8, -2.72, -2.58], "axis_of_b_in_HSE06": "0.85 0.33 0.41", "quadrupole_coupling_eQVzz/h_MHz": {"HSE06": -2.42, "DD-PBE0": -2.42, "r²SCAN": -2.18, "PBEsol": -2.02}, "η_in_HSE06": 0.71}, {"nucleus": "⁹¹Zr", "count": 1, "place_Å": "2.84 0.00 0.36", "from_the_nearest_atom_with_the_most_spin_Å": 2.29, "neighbours": "7 O at 2.05 to 2.30 Å and 1 N at 2.29 Å", "spin_on_each_atom": {"HSE06": -0.019, "DD-PBE0": -0.019, "r²SCAN": -0.022, "PBEsol": -0.018}, "spin_in_its_sphere_in_HSE06": {"s": -0.004, "p": -0.001, "d": -0.014}, "isotropic_a_MHz": {"HSE06": 9.95, "DD-PBE0": 9.47, "r²SCAN": 10.3, "PBEsol": 8.4}, "axial_b_MHz": {"HSE06": 0.58, "DD-PBE0": 0.59, "r²SCAN": 0.68, "PBEsol": 0.43}, "principal_values_in_HSE06_MHz": [11.1, 9.64, 9.1], "axis_of_b_in_HSE06": "0.97 0.00 -0.23", "quadrupole_coupling_eQVzz/h_MHz": {"HSE06": -21.0, "DD-PBE0": -21.1, "r²SCAN": -20.5, "PBEsol": -20.5}, "η_in_HSE06": 0.87}, {"nucleus": "¹⁷O", "count": 2, "place_Å": "-0.73 1.24 3.06", "from_the_nearest_atom_with_the_most_spin_Å": 2.69, "neighbours": "1 Si at 1.60 Å and 2 Zr at 2.14 to 2.27 Å", "spin_on_each_atom": {"HSE06": 0.032, "DD-PBE0": 0.032, "r²SCAN": 0.04, "PBEsol": 0.047}, "spin_in_its_sphere_in_HSE06": {"s": 0.001, "p": 0.029}, "isotropic_a_MHz": {"HSE06": -2.1, "DD-PBE0": -2.1, "r²SCAN": -2.7, "PBEsol": -1.18}, "core's_part_of_a_in_HSE06_MHz": 2.46, "axial_b_MHz": {"HSE06": -3.04, "DD-PBE0": -3.01, "r²SCAN": -3.6, "PBEsol": -3.93}, "principal_values_in_HSE06_MHz": [-8.19, 1.19, 0.7], "axis_of_b_in_HSE06": "0.78 -0.20 -0.60", "quadrupole_coupling_eQVzz/h_MHz": {"HSE06": 2.44, "DD-PBE0": 2.43, "r²SCAN": 2.13, "PBEsol": 2.01}, "η_in_HSE06": 0.96}, {"nucleus": "¹⁷O", "count": 1, "place_Å": "-1.98 0.00 0.96", "from_the_nearest_atom_with_the_most_spin_Å": 2.67, "neighbours": "1 Si at 1.58 Å, 1 Zr at 2.15 Å and 1 La at 2.47 Å", "spin_on_each_atom": {"HSE06": 0.03, "DD-PBE0": 0.03, "r²SCAN": 0.036, "PBEsol": 0.045}, "spin_in_its_sphere_in_HSE06": {"p": 0.027}, "isotropic_a_MHz": {"HSE06": -0.76, "DD-PBE0": -0.76, "r²SCAN": -1.42, "PBEsol": 0.11}, "core's_part_of_a_in_HSE06_MHz": 2.26, "axial_b_MHz": {"HSE06": -1.79, "DD-PBE0": -1.76, "r²SCAN": -2.0, "PBEsol": -2.15}, "principal_values_in_HSE06_MHz": [-4.33, 2.36, -0.32], "axis_of_b_in_HSE06": "0.98 0.00 -0.18", "quadrupole_coupling_eQVzz/h_MHz": {"HSE06": -3.4, "DD-PBE0": -3.4, "r²SCAN": -3.13, "PBEsol": -2.95}, "η_in_HSE06": 0.14}, {"nucleus": "¹⁷O", "count": 1, "place_Å": "1.64 -0.01 -1.44", "from_the_nearest_atom_with_the_most_spin_Å": 2.76, "neighbours": "1 Si at 1.61 Å, 1 Zr at 2.16 Å and 1 La at 2.34 Å", "spin_on_each_atom": {"HSE06": 0.013, "DD-PBE0": 0.013, "r²SCAN": 0.015, "PBEsol": 0.02}, "spin_in_its_sphere_in_HSE06": {"p": 0.011}, "isotropic_a_MHz": {"HSE06": -1.12, "DD-PBE0": -1.12, "r²SCAN": -1.22, "PBEsol": -0.43}, "core's_part_of_a_in_HSE06_MHz": 0.92, "axial_b_MHz": {"HSE06": -1.06, "DD-PBE0": -1.05, "r²SCAN": -1.17, "PBEsol": -1.33}, "principal_values_in_HSE06_MHz": [-3.25, -0.15, 0.03], "axis_of_b_in_HSE06": "0.21 0.00 0.98", "quadrupole_coupling_eQVzz/h_MHz": {"HSE06": -2.99, "DD-PBE0": -3.0, "r²SCAN": -2.84, "PBEsol": -2.71}, "η_in_HSE06": 0.46}], "zero_field_splitting": {"about": "It's for H = D(Sz² − S(S+1)/3) + E(Sx² − Sy²), and has only the electrons' magnetic dipole interaction, in one spin-polarised determinant. That leaves out spin–orbit coupling, which matters beside heavier atoms, or where two spins share one atom or a diatomic. It isn't corrected for spin contamination, which can change it by tens of per cent. A D or an E under about 150 MHz can be wholly the supercell's, and where E is near D/3, D's sign means little. Unless symmetry makes it zero, a small E beside a large D is rough, and is given only as a bound. It missed its check against 8 measured centres in diamond, SiC and h-BN: HSE06's median error in D's size was 42%, with 6 too large, and PBEsol's was 23%.", "D_MHz": {"HSE06": 45452, "DD-PBE0": 45785, "r²SCAN": 44295, "PBEsol": 34775}, "size_of_E_MHz": {"HSE06": "under 650", "DD-PBE0": "under 660", "r²SCAN": "under 720", "PBEsol": "under 520"}, "axis_in_HSE06": "0.86 0.00 -0.52"}, "agreement_between_methods": {"about": "Each is against HSE06. The overlap is 1 − Σ|s − s′|/Σ(|s| + |s′|) over all atoms, and is 1 where their spins are the same. The counts and the mean are over the shells above that have a principal value of 5 MHz or more in HSE06, and the mean is of the changes' sizes, in the principal value whose axis lies nearest to that of HSE06's largest. DD-PBE0 has nearly HSE06's share of exact exchange in this host, so their agreement is little test.", "DD-PBE0": {"overlap_of_the_atoms'_spins": 1.0, "shells_with_the_same_sign_of_a": "6 of 6", "same_strongest_shell": true, "mean_change_in_the_largest_principal_value_percent": 1}, "r²SCAN": {"overlap_of_the_atoms'_spins": 0.97, "shells_with_the_same_sign_of_a": "6 of 6", "same_strongest_shell": false, "mean_change_in_the_largest_principal_value_percent": 21}, "PBEsol": {"overlap_of_the_atoms'_spins": 0.91, "shells_with_the_same_sign_of_a": "6 of 6", "same_strongest_shell": true, "mean_change_in_the_largest_principal_value_percent": 12}}, "host_crystal": {"space_group": "I4_1/amd", "primitive_cell_Å": ["3.3114 3.3114 2.9940", "-3.3114 -3.3114 2.9940", "3.3114 -3.3114 -2.9940"], "supercell_matrix": [[-3, -2, -2], [2, 0, -1], [0, -1, 2]], "nearest_image_Å": 13.8}, "run_times": ["a rough start in PBEsol or PBEsol+U, an HSE06 relaxation, and the couplings in HSE06 and then in the three other methods, in VASP (180 atoms): 17,249 s on 16 vCPUs (Intel Xeon).", "a rough start in PBEsol or PBEsol+U and an HSE06 relaxation of the other state, in VASP (180 atoms): 11,711 s on 16 vCPUs (AMD EPYC)."]}